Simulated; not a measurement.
{"formula": "C17H16AgClN2", "space_group": "P-1", "property": "relaxed structure and formation energy", "method": {"name": "r²SCAN+rVV10", "program": "dft", "known_error": "On molecular and organic crystals with hydrogen in our tests, none with a Hubbard U, it put 14 formation energies 0.1 eV per atom below their measured enthalpies, and made volumes 5% too small, on average. Its competing phases and elements may have used any of our builds. Put on one zero, their energies agreed within 0.13 meV per atom in nine of ten, but about one magnetic run in fifty ended in another state."}, "notes": ["The hull is built from a list of measured and predicted phases of these elements, in the same method. Most of those were relaxed by a learned potential and then loosely by DFT, which in a few left the potential's cell as it was.", "In our tests the cohesive energies of 22 transition metals missed by 0.4 eV per atom on average, and a compound carries its elements' errors in proportion.", "The formation energy leaves out zero-point energy, which matters with so much hydrogen.", "The cohesive energy is relative to free atoms, and not to free molecules.", "An organic compound can lie far above the hull and still keep, since its bonds change only over high barriers.", "The groups are judged by their atoms' distances, and leave out bonds to metals.", "A label such as C1 counts that element's sites, in the structure's order.", "The formation energy is relative to fcc Ag, graphite, N₂ molecules, H₂ molecules and Cl₂ molecules.", "Our list of phases has no other structure of this formula, so none was compared.", "r²SCAN+rVV10 puts Cu's and Ag's filled d levels too high, so such a compound's gap is typically 0.6 to 1.1 eV too narrow, and can close."], "structure": {"cell": {"a": 7.959, "b": 9.833, "c": 10.104, "alpha": 89.79, "beta": 69.09, "gamma": 86.29}, "sites": [["Ag", "2i", 0.0137, 0.1911, 0.4287], ["C", "2i", 0.0866, 0.3171, 0.2553], ["C", "2i", 0.102, 0.4713, 0.6365], ["C", "2i", 0.1224, 0.5015, 0.1162], ["C", "2i", 0.1961, 0.9011, 0.8353], ["C", "2i", 0.1941, 0.8508, 0.9646], ["C", "2i", 0.2356, 0.3986, 0.0383], ["C", "2i", 0.2764, 0.4406, 0.6607], ["C", "2i", 0.3101, 0.1546, 0.0828], ["C", "2i", 0.3482, 0.3064, 0.652], ["C", "2i", 0.359, 0.9282, 0.7304], ["C", "2i", 0.3708, 0.5464, 0.6852], ["C", "2i", 0.3544, 0.8294, 0.9898], ["C", "2i", 0.3915, 0.6158, 0.3098], ["C", "2i", 0.4637, 0.4817, 0.2998], ["C", "2i", 0.4824, 0.1408, 0.1134], ["C", "2i", 0.481, 0.0923, 0.2439], ["C", "2i", 0.4853, 0.7216, 0.3339], ["N", "2i", 0.0337, 0.45, 0.2481], ["N", "2i", 0.2106, 0.2873, 0.1248], ["H", "2i", 0.0464, 0.3762, 0.6215], ["H", "2i", 0.072, 0.9214, 0.8155], ["H", "2i", 0.0969, 0.6049, 0.0895], ["H", "2i", 0.0669, 0.8333, 0.0482], ["H", "2i", 0.1253, 0.5321, 0.5417], ["H", "2i", 0.2206, 0.0777, 0.1403], ["H", "2i", 0.2731, 0.2244, 0.6341], ["H", "2i", 0.2626, 0.6392, 0.298], ["H", "2i", 0.33, 0.3949, 0.9307], ["H", "2i", 0.3156, 0.651, 0.6914], ["H", "2i", 0.3381, 0.1398, 0.9696], ["H", "2i", 0.3593, 0.9675, 0.6298], ["H", "2i", 0.3512, 0.7947, 0.0928], ["H", "2i", 0.3539, 0.0674, 0.3238], ["H", "2i", 0.3906, 0.3986, 0.282], ["H", "2i", 0.428, 0.8256, 0.3408], ["Cl", "2i", 0.0516, 0.8986, 0.3405]], "relaxed_in": "r²SCAN+rVV10", "before_relaxation": {"source": "a measured one from the Crystallography Open Database", "space_group": "P-1", "cell": {"a": 8.135, "b": 10.003, "c": 10.518, "alpha": 88.17, "beta": 68.11, "gamma": 85.02}, "sites": [["Ag", "2i", 0.0171, 0.1898, 0.4324], ["C", "2i", 0.0861, 0.3144, 0.2602], ["C", "2i", 0.1051, 0.4771, 0.638], ["C", "2i", 0.1153, 0.4935, 0.1216], ["C", "2i", 0.2022, 0.8989, 0.8413], ["C", "2i", 0.2045, 0.85, 0.9636], ["C", "2i", 0.2267, 0.3938, 0.0485], ["C", "2i", 0.2762, 0.4455, 0.6625], ["C", "2i", 0.3058, 0.1526, 0.0942], ["C", "2i", 0.35, 0.315, 0.6542], ["C", "2i", 0.359, 0.928, 0.7387], ["C", "2i", 0.3628, 0.5463, 0.6905], ["C", "2i", 0.3639, 0.8305, 0.9843], ["C", "2i", 0.4039, 0.613, 0.3032], ["C", "2i", 0.4769, 0.4835, 0.2924], ["C", "2i", 0.4787, 0.1388, 0.1178], ["C", "2i", 0.483, 0.0903, 0.2407], ["C", "2i", 0.489, 0.7131, 0.3298], ["N", "2i", 0.0309, 0.4446, 0.2513], ["N", "2i", 0.2066, 0.2845, 0.134], ["H", "2i", 0.0588, 0.3937, 0.6277], ["H", "2i", 0.0954, 0.9123, 0.8276], ["H", "2i", 0.0979, 0.5797, 0.0907], ["H", "2i", 0.0991, 0.8297, 0.0332], ["H", "2i", 0.1305, 0.5267, 0.5529], ["H", "2i", 0.2316, 0.0836, 0.146], ["H", "2i", 0.2915, 0.2456, 0.6377], ["H", "2i", 0.296, 0.6325, 0.2924], ["H", "2i", 0.3031, 0.3976, 0.9573], ["H", "2i", 0.3138, 0.6345, 0.6979], ["H", "2i", 0.3308, 0.1375, 0.9979], ["H", "2i", 0.3582, 0.9603, 0.655], ["H", "2i", 0.3646, 0.7966, 0.0675], ["H", "2i", 0.378, 0.0697, 0.3106], ["H", "2i", 0.419, 0.4151, 0.2735], ["H", "2i", 0.4389, 0.8011, 0.3374], ["Cl", "2i", 0.0429, 0.8962, 0.3442]]}}, "values": {"formation_energy_eV_per_atom": -0.032, "energy_above_hull_meV_per_atom": 200, "cohesive_energy_eV_per_atom": 4.96, "band_gap_eV": 3.54, "gap_is_direct": false, "least_direct_gap_eV": 3.56, "density_g_per_cm3": 1.77, "volume_Å3_per_atom": 9.96, "magnetic_order": "none", "covalent_groups_of_non_metals_per_formula_unit": {"C17H16N2": 1}, "dimensions_of_bonding": 0, "is_polar": false, "nearest_neighbours_Å": {"C–H": 1.08, "C–N": 1.35, "C–C": 1.36, "Ag–C": 2.07, "Ag–Cl": 2.38}, "neighbours": {"Ag": "1 C at 2.07 Å and 2 Cl at 2.38 and 2.98 Å [AgCCl₂, flat, with angles of 84, 112 and 164°]", "C1": "2 N at 1.35 and 1.36 Å (104° apart) and 1 Ag at 2.07 Å", "C2 and C8": "2 H at 1.09 Å (109° apart), 1 N at 1.46 Å and 1 C at 1.50 to 1.51 Å (N–C–C 114°)", "C3 and C6": "1 H at 1.08 Å, 1 C at 1.36 Å and 1 N at 1.38 Å (C–C–N 106 to 107°)", "C4, C5, C9, C10, C11, C12, C13, C14, C16 and C17": "1 H at 1.08 to 1.09 Å and 2 C at 1.39 to 1.40 Å (C–C–C 120°)", "C7 and C15": "3 C at 1.39 to 1.51 Å", "N1 and N2": "3 C at 1.35 to 1.46 Å", "H1, H2, H3, H4, H5, H6, H7, H8, H9, H10, H11, H12, H13, H14, H15 and H16": "1 C at 1.08 to 1.09 Å", "Cl": "2 Ag at 2.38 and 2.98 Å (96° apart)"}, "shortest_distances_of_other_pairs_Å": {"Ag–N": 3.08}, "lowest_mixture_of_other_formulas": [{"formula": "C", "share_of_atoms": 0.399}, {"formula": "CH4", "space_group": "I-43m", "share_of_atoms": 0.304, "formation_energy_eV_per_atom": -0.258, "structure_is_from": "the Materials Project"}, {"formula": "NH4Cl", "space_group": "P-43m", "share_of_atoms": 0.162, "formation_energy_eV_per_atom": -0.706, "structure_is_from": "the Materials Project"}, {"formula": "NH3", "space_group": "P2_13", "share_of_atoms": 0.108, "formation_energy_eV_per_atom": -0.365, "structure_is_from": "the Materials Project"}, {"formula": "Ag", "share_of_atoms": 0.027}], "energy_above_that_mixture_meV_per_atom": 200}, "measured": ["Measured at an unlisted temperature: a = 8.135 Å, b = 10.003 Å, c = 10.518 Å, α = 88.17°, β = 68.11° and γ = 85.02° (Cesari et al., Dalton transactions, 2014; COD 7032750). The relaxed volume is 6.8% smaller. In the measured cell, the relaxed fractional coordinates put every atom but H within 0.12 Å of its measured place, and every H within 0.29 Å. A measured place of H is often rough, above all where it was found with X-rays, which hardly see H and put it too near the atom that it is bonded to."], "notes_on_the_results": {"notes": ["DFT reaches this structure both by itself and after a learned potential has taken the relaxation's first steps. No distortion of lower symmetry was looked for, except any that an order of spins or orbitals brings, so the crystal may be unstable against one.", "Its volume ends 7% smaller than in the measured structure from which it began. The calculation leaves out thermal and zero-point expansion.", "The strongest bonds, judged by their lengths, form separate Ag₂C₃₄N₄H₃₂Cl₂ groups, and the shortest contact between those is H–H at 2.21 Å. Between atoms other than H it is C–C at 3.30 Å.", "No moments survive from a start with parallel spins.", "The band gap is indirect, from the zone-boundary point k = (0.5, 0, 0) to the zone-boundary point k = (0, 0.5, −0.5). The least direct gap lies at the zone-boundary point k = (0, 0.5, −0.5). Here k is in the reciprocal axes of the conventional cell."]}, "run_times": {"relaxation_and_ground_state": ["The learned potential PET-MAD, first guess at the structure, which DFT may not use (74 atoms): 34 s on 4 vCPUs (Intel Xeon).", "r²SCAN+rVV10 single point, 2 runs (74 atoms, spin-polarised): 27 s (12 k-points) and 32 s (18 k-points) on 16 vCPUs (Intel Xeon).", "r²SCAN+rVV10 relaxation, 4 runs (74 atoms): from 43 s (12 k-points, 7 steps) to 82 s (12 k-points, 12 steps) on 16 vCPUs (Intel Xeon), summing to 3.8 min.", "r²SCAN+rVV10 single point with band energies, 2 runs (74 atoms, 18 k-points): 34 s (bands at 29 k-points) and 50 s (bands at 70 k-points) on 16 vCPUs (Intel Xeon).", "Together these used 1.7 vCPU-hours."]}}